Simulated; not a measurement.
{"formula": "Bi4(Te2O10)(IO3)2Cl2", "space_group": "Cc", "property": "effective masses", "method": {"name": "r²SCAN without spin–orbit coupling or phonons, as the bare bands' conductivity masses, averaged over each edge's carriers at 300 K", "program": "The DFT code and BoltzTraP2 26.3.1"}, "notes": ["A carrier's mass is the harmonic mean over directions.", "The distance to the next band is the least at one k-point, among the states within 0.1 eV of the edge.", "Spin–orbit coupling on its heavy atoms can change the masses markedly.", "Values are capped at 50 mₑ. A heavier mass is only rough, and the interpolation's noise can make it far too light.", "Coordinates of k are in the reciprocal axes of the conventional cell.", "The remaining notes are on the crystal's structure and ground state.", "With spin–orbit coupling a gap in r²SCAN is usually too narrow, so it needn't be nearer the real one than the gap without."], "caution": "Some of these results are doubtful; see the notes after them.", "values": {"electron_mass_mₑ": 2.6, "electron_masses_by_direction_mₑ": {"along b": 1.6, "at 5° from a": 2.5, "at 5° from the normal to the ab plane": 8.2}, "electron_density_of_states_mass_mₑ": 3.7, "effective_density_of_conduction_states_at_300_K_per_cm3": 1.8e+20, "conduction_bottom_at": "near k = (0, 0.19, 0)", "distance_to_the_next_conduction_band_eV": 0.0, "hole_mass_mₑ": 6.5, "hole_masses_by_direction_mₑ": {"along c": 2.5, "along b": 23, "normal to the bc plane": "over 50"}, "hole_density_of_states_mass_mₑ": 7.9, "effective_density_of_valence_states_at_300_K_per_cm3": 5.6e+20, "valence_top_at": "Γ", "distance_to_the_next_valence_band_eV": 0.0}, "structure": {"cell": {"a": 22.035, "b": 5.305, "c": 15.172, "beta": 103.98}, "sites": [["Bi", "4a", 0, 0.1277, 0], ["Bi", "4a", 0.0346, 0.2074, 0.2636], ["Bi", "4a", 0.3006, 0.1917, 0.6569], ["Bi", "4a", 0.3333, 0.1286, 0.9155], ["Te", "4a", 0.3979, 0.3202, 0.2925], ["Te", "4a", 0.4391, 0.1817, 0.1188], ["I", "4a", 0.143, 0.2498, 0.7208], ["I", "4a", 0.1737, 0.2962, 0.0236], ["Cl", "4a", 0.0603, 0.3851, 0.448], ["Cl", "4a", 0.2772, 0.4282, 0.4584], ["O", "4a", 0.0105, 0.097, 0.6474], ["O", "4a", 0.114, 0.071, 0.8077], ["O", "4a", 0.1157, 0.1385, 0.0711], ["O", "4a", 0.1334, 0.4438, 0.2664], ["O", "4a", 0.1995, 0.4727, 0.6125], ["O", "4a", 0.2256, 0.1821, 0.7636], ["O", "4a", 0.236, 0.0643, 0.055], ["O", "4a", 0.3252, 0.118, 0.2578], ["O", "4a", 0.3532, 0.3847, 0.8071], ["O", "4a", 0.364, -0.0018, 0.0749], ["O", "4a", 0.3922, 0.4467, 0.1687], ["O", "4a", 0.412, 0.168, 0.4099], ["O", "4a", 0.4215, 0.3251, 0.9994], ["O", "4a", 0.4463, 0.056, 0.2427], ["O", "4a", 0.4768, 0.4816, 0.3381], ["O", "4a", 0.4917, 0.0908, 0.6068]], "relaxed_in": "r²SCAN", "starting_structure": "a measured one from the Crystallography Open Database"}, "ground_state": {"method": "r²SCAN", "program": "dft", "energy_above_hull_meV_per_atom": 0, "magnetic_order": "none"}, "notes_on_the_results": {"notes": ["Holes, whose edge lies at Γ: 2.47 mₑ along c, 23.1 along b and 61 normal to the bc plane, with a harmonic mean of 6.45. Their density-of-states mass, with all bands and valleys, is 7.88 mₑ. At the edge's own wavevector, the next band lies 0.12 eV lower. Among the states within 0.1 eV of the edge, that vertical distance falls to zero.", "HSE06 puts the valence top near k = (0, 0.19, 0), so the holes' masses may differ from these.", "The remaining notes are on the crystal's structure and ground state.", "The ground state's band edges weren't searched for again with spin–orbit coupling, so its gap with that may be too wide.", "Without spin–orbit coupling, a wide gap in r²SCAN of an oxide of Bi is typically within about 10% of the measured edge of absorption."], "on_the_method": {"known_error": "We have no test on bands as narrow as its holes', whose masses depend strongly on the functional, and whose real carriers often hop as small polarons."}}, "run_times": {"this_property": ["r²SCAN single point with band energies, 7 runs (52 atoms, 15 k-points): from 11 s (bands at 1 k-point) to 7.3 min (bands at 320 k-points) on 16 vCPUs, summing to 22 min.", "BoltzTraP2, band interpolation and Boltzmann transport (52 atoms, 14 bands, 506 irreducible k-points): 19 s on 4 vCPUs (AMD EPYC).", "Together these used 6.0 vCPU-hours."]}}